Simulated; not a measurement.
{"formula": "Rb2OsBr5Cl", "space_group": "I4mm", "property": "electric field gradients and quadrupole couplings", "method": {"name": "r²SCAN+rVV10", "program": "dft", "known_error": "These runs use the DFT code's usual PAW data, as the ground state did."}, "notes": ["The gradients are for atoms at rest. Vzz is the tensor's principal value of largest size. A coupling is the size of eQVzz/h, for the isotope's tabulated quadrupole moment Q (Stone, IAEA, INDC(NDS)-0833, 2021). A site's number counts its element's sites in the structure's order.", "Spin–orbit coupling is left out, which can move the gradients at and beside Os. In our tests it moved some heavy elements' by next to nothing, and Bi's in Bi₂Se₃ by over half.", "We haven't compared a gradient at Os with measurement, so the known error doesn't cover it.", "The gradients are those of the magnetic state, whose order, uneven filling of the orbitals or slight distortion can give a site a gradient or an asymmetry that the structure's symmetry forbids. Where it makes a site's atoms differ, the largest is given. An NQR line leaves out the hyperfine field of that order, which would split it.", "The gradient at Os depends on how its open d shell is filled, which spin–orbit coupling, left out here, can change. In our tests on four salts of Fe with nearly degenerate d orbitals, the splittings were mostly 1.6 to 3 times too large.", "The remaining notes are on the crystal's structure and ground state.", "Without a U, the gap in r²SCAN+rVV10 of a compound with moments on an open d shell can be several times too narrow.", "With spin–orbit coupling a gap in r²SCAN+rVV10 is usually too narrow, so it needn't be nearer the real one than the gap without.", "The magnetic orders were compared without spin–orbit coupling, which is strong on Os, and can change which is lowest.", "r²SCAN+rVV10 can choose the wrong magnetic order, or give one to a crystal that really has none."], "caution": "The crystal's structure or ground state is in some doubt; see the notes after the results.", "values": {"sites": {"Rb": {"Vzz_1e21_V_per_m2": -1.05, "asymmetry": 0.34, "isotope": "87Rb", "quadrupole_coupling_size_MHz": 3.39, "highest_NQR_line_MHz": 1.73}, "Os": {"Vzz_1e21_V_per_m2": 31.0, "asymmetry": 0.0, "Vzz_axis": "along c (along its bonds to Br and Cl)", "isotope": "189Os", "quadrupole_coupling_size_MHz": 645, "highest_NQR_line_MHz": 322}, "Br1": {"Vzz_1e21_V_per_m2": 34.6, "asymmetry": 0.0, "isotope": "79Br", "quadrupole_coupling_size_MHz": 258, "highest_NQR_line_MHz": 129}, "Br2": {"Vzz_1e21_V_per_m2": 37.6, "asymmetry": 0.24, "isotope": "79Br", "quadrupole_coupling_size_MHz": 280, "highest_NQR_line_MHz": 142}, "Cl": {"Vzz_1e21_V_per_m2": 16.0, "asymmetry": 0.0, "isotope": "35Cl", "quadrupole_coupling_size_MHz": 31.7, "highest_NQR_line_MHz": 15.8}}}, "structure": {"cell": {"a": 7.46, "c": 9.812}, "sites": [["Rb", "4b", 0, 0.5, 0], ["Os", "2a", 0, 0, 0.2508], ["Br", "2a", 0, 0, 0.0008], ["Br", "8c", 0.238, 0.238, 0.25], ["Cl", "2a", 0, 0, 0.4866]], "relaxed_in": "r²SCAN+rVV10", "starting_structure": "a calculated one from the Alexandria database"}, "ground_state": {"method": "r²SCAN+rVV10", "program": "dft", "energy_above_hull_meV_per_atom": 0, "magnetic_order": "antiferromagnetic"}, "notes_on_the_results": {"notes": ["By Löwdin's projections in the DFT code, Os's d orbitals hold 6.48 electrons, and dxy + dx²−y² − (dxz + dyz)/2 − dz² is +0.67, with z along the axis of Vzz. These counts move charge from anions to cations, so they compare only between sites with like neighbours, and to about 0.03 electron. A positive imbalance makes Vzz more positive, but uneven p orbitals, which aren't counted, often outweigh it.", "The remaining notes are on the crystal's structure and ground state.", "By the formula's charges, its Os has four 5d electrons, and in an octahedron spin–orbit coupling usually leaves such an ion with no moment (J = 0). So the real crystal may well have no moments on Os, and no order of them. In our tests K₂OsBr₆ and Ba₂YIrO₆ kept their moments even with the coupling, though both are really non-magnetic (Warzanowski et al., doi:10.1103/PhysRevB.108.125120, 2023; and Hammerath et al., arXiv:1707.06027, 2017)."]}, "run_times": {"this_property": ["r²SCAN+rVV10 single point with electric field gradients (18 atoms, 192 k-points, spin-polarised): 4.5 min on 4 vCPUs (Intel Xeon).", "r²SCAN+rVV10 single point (18 atoms, 192 k-points, spin-polarised): 31 s on 16 vCPUs (AMD EPYC).", "Together these used 26 vCPU-minutes."]}}